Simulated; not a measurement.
{"series": "Loss of Cl from CClZ3 as a radical, in the gas", "what_changes": "the ligand Z, which stays", "about": "These values are gathered from the members' own records, and the series may have further members that aren't given here. A pair of members is compared in the methods that have both. The methods disagree on it if two put it in opposite orders, each by more than any stated margin, and it's otherwise too close to tell if one is within that margin. Signs are counted likewise. A percentage is null where the mean size is within the margin. Agreement between methods doesn't show that they're right.", "quantities": [{"quantity": "the reaction's enthalpy at 298 K, in kJ/mol", "methods_and_checks": ["Single points, in Gaussian bases, on PBE0-D3(BJ) structures, with shared vibrational and spin–orbit terms. CCSD(T) is in a triple-zeta basis, with MP2's correction to quadruple zeta. A member may never have been made. The check that follows covers only the members that are marked as within it. On 36 measured main-group bond enthalpies (nearly all to H, halogens or alkyls, and none of them to Ga or In), ωB97M-V is off by a mean of 10 kJ/mol (3.1%), and passes the marks that were set beforehand."], "members": [{"member": "CH3Cl (Z = H)", "note": "It's within the check.", "ωB97M-V": 353.4, "PBE0-D3(BJ)": 348.9, "r²SCAN-D4": 334.4, "ωB97M(2)": 351.2, "CCSD(T)": 342.1}, {"member": "CF3Cl (Z = F)", "note": "It's within the check.", "ωB97M-V": 369.1, "PBE0-D3(BJ)": 354.0, "r²SCAN-D4": 350.5, "ωB97M(2)": 362.8, "CCSD(T)": 356.9}, {"member": "CCl4 (Z = Cl)", "note": "It's within the check.", "ωB97M-V": 286.8, "PBE0-D3(BJ)": 271.6, "r²SCAN-D4": 264.8, "ωB97M(2)": 286.4, "CCSD(T)": 281.4}], "agreement": {"margin": 4.0, "all methods": {"on_each_member's_sign": {"agree": 3, "disagree": 0}, "on_each_pair's_order": {"agree": 3, "disagree": 0}}, "PBE0-D3(BJ) against ωB97M-V": {"on_each_member's_sign": {"agree": 3, "disagree": 0}, "on_each_pair's_order": {"agree": 3, "disagree": 0}, "mean_difference": -11.6, "mean_absolute_difference_as_percent_of_the_mean_size": 3.4, "mean_absolute_difference_in_changes_between_members_as_percent_of_their_mean_size": 13.0}, "r²SCAN-D4 against ωB97M-V": {"on_each_member's_sign": {"agree": 3, "disagree": 0}, "on_each_pair's_order": {"agree": 3, "disagree": 0}, "mean_difference": -19.9, "mean_absolute_difference_as_percent_of_the_mean_size": 5.9, "mean_absolute_difference_in_changes_between_members_as_percent_of_their_mean_size": 4.1}, "ωB97M(2) against ωB97M-V": {"on_each_member's_sign": {"agree": 3, "disagree": 0}, "on_each_pair's_order": {"agree": 3, "disagree": 0}, "mean_difference": -2.97, "mean_absolute_difference_as_percent_of_the_mean_size": 0.9, "mean_absolute_difference_in_changes_between_members_as_percent_of_their_mean_size": 7.2}, "CCSD(T) against ωB97M-V": {"on_each_member's_sign": {"agree": 3, "disagree": 0}, "on_each_pair's_order": {"agree": 3, "disagree": 0}, "mean_difference": -9.63, "mean_absolute_difference_as_percent_of_the_mean_size": 2.9, "mean_absolute_difference_in_changes_between_members_as_percent_of_their_mean_size": 8.3}}}, {"quantity": "the length of the bond that breaks, in Å", "methods_and_checks": ["Relaxed in PBE0-D3(BJ), in the DFT code. On 33 measured gas-phase bond lengths, PBE0-D3(BJ) is off by a mean of 0.009 Å (0.5%), and passes the marks that were set beforehand."], "members": [{"member": "CH3Cl (Z = H)", "PBE0-D3(BJ)": 1.774}, {"member": "CF3Cl (Z = F)", "PBE0-D3(BJ)": 1.755}, {"member": "CCl4 (Z = Cl)", "PBE0-D3(BJ)": 1.763}]}]}